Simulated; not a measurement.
{"formula": "Ni8ZnSi2", "space_group": "Immm", "property": "optical response and colour of a metal", "method": {"name": "r²SCAN", "program": "dft", "known_error": "In our tests on 21 metals, its reflectance near 633 nm missed the measured one by 4 percentage points in the median, but by 19 to 28 in copper, TiN and AuAl₂, and in an earlier test by 38 in VN."}, "notes": ["The spectrum is that of independent particles, without local fields or spin–orbit coupling. The free electrons' damping isn't calculated, but taken as 0.1 eV. The transitions between bands are smeared by 0.1 eV, and their lifetimes, which would smooth peaks and dips, are left out.", "A reflectance is a flat surface's at normal incidence, and the colour is that of its mirror reflection in daylight. They and ε are means over polarisations. The film is free-standing and has that mean ε, and the sunlight is AM1.5G. The sphere is far smaller than the wavelength, and a value for a range is a mean over photon energy.", "The lowest plasmon is taken as the first energy at which ε₁ rises through zero with an ε₂ under 2, or under 5 if that zero is sharp. The strongest peak of energy loss can lie far higher. Over 8 eV ε₁ often grazes zero, so the plasmon can be many eV wide, and another zero could have counted. Its energy hasn't been tested against measurement."], "structure": {"cell": {"a": 3.665, "b": 6.223, "c": 10.593}, "sites": [["Ni", "4g", 0, 0.3029, 0], ["Ni", "4i", 0, 0, 0.1504], ["Ni", "8l", 0, 0.2201, 0.3383], ["Zn", "2b", 0, 0.5, 0.5], ["Si", "4j", 0.5, 0, 0.3092]], "relaxed_in": "r²SCAN", "starting_structure": "a calculated one from the Alexandria database"}, "values": {"unscreened_plasma_energy_of_free_electrons_eV": 3.6, "least_unscreened_plasma_energy_over_polarisations_eV": 3.08, "polarisation_of_plasmon_and_onset": "along b", "lowest_plasmon_eV": 17.36, "interband_onset_eV": null, "reflectance_percent": {"450 nm": 54, "550 nm": 63, "633 nm": 67, "650 nm": 67}, "permittivity_at_633_nm": {"ε1": -11, "ε2": 19}, "interband_ε2": {"0.5 eV": 92, "0.75 eV": 61, "1 eV": 55, "1.25 eV": 42, "1.5 eV": 33, "2 eV": 18, "3 eV": 8.2, "5 eV": 6.9}, "plasmonic_quality_−ε1/ε2_at_633_nm": 0.59, "colour_CIELAB": {"L*": 83, "a*": 0, "b*": 8, "C*": 8}, "sunlight_absorbed_by_an_opaque_piece_percent": 35, "daylight_through_a_10_nm_film_percent": 27, "width_of_hyperbolic_range_eV": 0.0, "absorption_of_a_small_sphere_in_water_um2_per_um3": {"400 to 700 nm": 22, "700 to 1350 nm": 3.8}, "mean_interband_ε2_from_800_to_2500_nm": 54}, "ground_state": {"method": "r²SCAN", "program": "dft", "energy_above_hull_meV_per_atom": 48, "magnetic_order": "none"}, "notes_on_the_results": {"notes": ["The free electrons' plasma energy is 3.60 eV (3.6 along a, 4.0 along b and 3.1 along c). The plasmon is given for light polarised along b, where the crystal conducts best. That polarisation's ε₁ first rises through zero at 3.44 eV, but with an ε₂ of 7.4 that is too damped to count as a plasmon. The lowest zero that is sharp, or has little loss, is the plasmon at 17.36 eV.", "For light polarised along b, the ε₂ of the transitions between bands is already over 1 at 0.3 eV, the lowest energy that is looked at, so no onset is given. A clear window, in which it stays under 1 just above the plasmon, is looked for only where the plasmon lies under 5 eV.", "The absorption of a small sphere of it in water has no strong, clear peak between 0.5 and 5 eV, but rises to 56 μm² per μm³ by 5 eV. The sphere's plasmon needs ε₁ near −3.5 and a small ε₂.", "From 6.85 eV to 7.74 eV, ε₁ is negative for one polarisation and positive for another, and that is the widest of several such stretches. But to count as hyperbolic it has to be larger in size than ε₂ in both, and no such range is 0.05 eV wide. Within that stretch it comes nearest at 7.04 eV, where ε is 0.03 + 5.3i along a, −0.85 + 5.6i along b and 0.28 + 5.4i along c."]}, "run_times": {"this_property": ["r²SCAN single point with independent-particle optics (11 atoms, 480 k-points, 240-point k-mesh for the optics, 165 bands, k·p interpolation between the k-points): 2.6 min on 4 vCPUs (AMD EPYC)."]}}